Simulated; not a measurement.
{"formula": "K2AgSb3O9", "space_group": "Pn-3", "property": "point defect", "of": {"defect": "F on O's site", "site": ["O", "12f", 0.612, 0.25, 0.25]}, "method": {"name": "HSE06 supercell at one k-point, with the atoms held where r²SCAN left them after a search in PBEsol, and corrected for its size", "program": "VASP 6.6.1, with our DFT code for the band gap and the permittivities, and pydefect 0.10.1 for the correction"}, "notes": ["The remaining notes are on the crystal's structure and ground state.", "r²SCAN puts Cu's and Ag's filled d levels too high, so such a compound's gap is typically 0.8 to 1.5 eV too narrow, and can close.", "With spin–orbit coupling a gap in r²SCAN is usually too narrow, so it needn't be nearer the real one than the gap without."], "caution": "Some of these results are doubtful; see the notes after them.", "structure": {"origin_choice": 2, "cell": {"a": 9.528}, "sites": [["K", "8e", 0.3976, 0.3976, 0.3976], ["Ag", "4b", 0, 0, 0], ["Sb", "12g", 0.0912, 0.75, 0.25], ["O", "12f", 0.612, 0.25, 0.25], ["O", "24h", 0.0393, 0.0897, 0.7506]], "relaxed_in": "r²SCAN", "starting_structure": "a guess, made by putting other elements into another crystal's structure, and relaxing or resizing it with learned potentials"}, "values": {"host_band_gap_eV": 2.92, "stable_charges": null, "transition_levels": [{"charges": "+1/-1", "above_valence_band_eV": null, "below_conduction_band_eV": null}]}, "ground_state": {"method": "r²SCAN", "program": "our DFT code", "energy_above_hull_meV_per_atom": 0, "magnetic_order": "none"}, "notes_on_the_results": {"notes": ["Charges from +1 to −1 were calculated, in a supercell of 60 atoms whose images lie 9.5 Å apart. There, at one mean-value k-point, away from Γ, VASP relaxed eleven defect structures with PBEsol, and then, with r²SCAN, the best at each charge that the defect held. A relaxation stops, often at its first step in the second functional, once it is predicted to gain under 4 meV more in the first or 8 meV in the second, and that gain is counted. One that runs out of steps may have up to 50 meV left. The size correction (after Kumagai and Oba) uses a static permittivity of 9.4. Of two sites it is on the one that is lowest at a charge of +1, by 0.24 eV in PBEsol. Its other charges were started only there, and on another site its levels may differ.", "VASP then ran HSE06 on two of the defect's structures and on the perfect cell, with the atoms held. Those are the states that were stable in r²SCAN or might become so, and the hybrid hasn't tested any other charge. The valence-band top is the perfect cell's highest level, moved by r²SCAN's step from its k-point to the true top, and the gap of 2.9 eV is HSE06's by our DFT code. These values leave out spin–orbit coupling, which narrows the ground state's gap by 0.10 eV.", "As the Fermi level rises through the gap, the defect's charge seems to go from +1 to −1. (+1/−1) isn't settled: at a charge of 0, the search for a trapped electron found only one that has at most a quarter of its orbital on any one atom, and whose depth this method can't give. Whatever that state's energy, the charges +1 and −1 cross 2.77 eV above the valence-band top and 0.14 eV below the conduction-band bottom, so the donor level is at least that deep. The charge of −1 may not be stable at all, since the state at a charge of 0 may lie lower.", "Counting from the valence-band top, the study from r²SCAN's energies, in the same gap, has (+1/−1) unsettled at 2.75 eV.", "At a charge of +1, it has 2 Sb at 2.17 Å, 1 O at 2.61 Å and 2 K at 2.84 Å, where O had 2 Sb at 2.00 Å, 1 O at 2.63 Å and 2 K at 2.85 Å. At a charge of −1, it has 4 K at 2.41 to 2.47 Å, where O had 2 Sb at 2.00 Å and 2 K at 2.85 Å (of which 2 Sb are now 4.68 to 4.81 Å away), and lies 3.2 Å off the site.", "At a charge of −1 the extra electrons spread widely from each of the search's usual starting structures that settled in PBEsol, whose conduction band lies too low. So three distorted starting structures were relaxed again at a k-point where that band lies 1.24 eV higher. The lowest structure that kept those electrons localised was relaxed in r²SCAN at the usual k-point, and kept them there too.", "At a charge of −1 it has moved so far that it is really an interstitial beside a vacancy. Only the nearest neighbours are listed, so longer bonds may be left out.", "HSE06 often makes so wide a gap too narrow, by a few tenths of an eV or, in the widest, by over 2 eV, so levels may lie further from one edge or both than is given, and one just inside the true gap may be missed.", "The remaining notes are on the crystal's structure and ground state.", "The ground state's band edges weren't searched for again with spin–orbit coupling, so its gap with that may be too wide."], "on_the_method": {"known_error": "Twenty donors' levels were 0.13 eV from measured ones on average, but the eight deeper than 0.1 eV were 0.3 off and the worst 1.2."}}, "run_times": {"this_property": ["Our DFT code, r²SCAN single point (60 atoms, 3×3×3 k-mesh): 11 s on 16 vCPUs (Intel Xeon).", "Our DFT code, HSE06 single point (60 atoms, 2×2×2 k-mesh): 3.0 min on 32 vCPUs (Intel Xeon).", "Our DFT code, r²SCAN single point with band energies (60 atoms, 3×3×3 k-mesh, bands at 4 k-points): 13 s on 16 vCPUs (Intel Xeon).", "Our DFT code, r²SCAN DFPT Γ-point phonons, permittivity and Born charges with their ground state (60 atoms, 3×3×3 k-mesh, further k-points of its own for the field's response): 6.6 min on 16 vCPUs (Intel Xeon).", "pydefect, finite-size charge corrections, 16 runs: 2 to 4 s each on 4 vCPUs, summing to 36 s.", "Its runs, timed or not, include those on the perfect crystal, and the semilocal search for the defect's structures."]}}